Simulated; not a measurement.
{"formula": "Na4Li2SnO5", "space_group": "I4mm", "property": "effective masses", "method": {"name": "r²SCAN without spin–orbit coupling or phonons, as the bare bands' conductivity masses, averaged over each edge's carriers at 300 K", "program": "The DFT code and BoltzTraP2 26.3.1", "known_error": "We have no test on bands as narrow as its holes', whose masses depend strongly on the functional, and whose real carriers often hop as small polarons, while in our tests the electrons' masses of 12 semiconductors were 8% off HSE06's."}, "notes": ["A carrier's mass is the harmonic mean over directions.", "The distance to the next band is the least at one k-point, among the states within 0.1 eV of the edge.", "The remaining notes are on the crystal's structure and ground state.", "The gap in r²SCAN is typically 20 to 30% too narrow, by our tests."], "values": {"electron_mass_mₑ": 0.45, "electron_masses_by_direction_mₑ": {"in the ab plane": 0.44, "along c": 0.47}, "electron_density_of_states_mass_mₑ": 0.44, "effective_density_of_conduction_states_at_300_K_per_cm3": 7.4e+18, "conduction_bottom_at": "Γ", "distance_to_the_next_conduction_band_eV": 3.63, "hole_mass_mₑ": 3.2, "hole_masses_by_direction_mₑ": {"in the ab plane": 2.5, "along c": 8.7}, "hole_density_of_states_mass_mₑ": 3.4, "effective_density_of_valence_states_at_300_K_per_cm3": 1.5e+20, "valence_top_at": "Γ", "distance_to_the_next_valence_band_eV": 0.3}, "structure": {"cell": {"a": 7.25, "c": 5.231}, "sites": [["Na", "8c", 0.2007, 0.2007, 0], ["Li", "4b", 0, 0.5, 0.1246], ["Sn", "2a", 0, 0, 0.4401], ["O", "2a", 0, 0, 0.8173], ["O", "8d", 0.2818, 0, 0.3496]], "relaxed_in": "r²SCAN", "starting_structure": "a calculated one, made by putting other elements into a structure from the Materials Project or the Crystallography Open Database and relaxing it with the learned potential PET-OMat"}, "ground_state": {"method": "r²SCAN", "program": "dft", "energy_above_hull_meV_per_atom": 25, "magnetic_order": "none"}, "run_times": {"this_property": ["r²SCAN single point with band energies, 4 runs (12 atoms, 96 k-points): from 9 s (bands at 51 k-points) to 20 s (bands at 79 k-points) on 4 vCPUs (Intel Xeon), summing to 53 s.", "r²SCAN single point with band energies, 2 runs (12 atoms, 96 k-points, bands at 320 k-points): 15 to 23 s each on 16 vCPUs (Intel Xeon).", "BoltzTraP2, band interpolation and Boltzmann transport (12 atoms, 4 bands, 171 irreducible k-points): 14 s on 4 vCPUs (AMD EPYC).", "Together these used 15 vCPU-minutes."]}}